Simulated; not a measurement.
{"material": "amorphous SiO₂/largely crystalline HfO₂ with an oxide layer of 75% Lu and 25% Nb", "family": "dipole layers between amorphous silica and largely crystalline hafnia", "design": {"dopant": "Lu", "codopant": "Nb", "share": 25}, "added_cations_1e14_per_cm2": {"Lu": 5.44, "Nb": 1.81}, "method": "Learned potentials made this structure. NEP89 quenched the two films, and PET-MAD relaxed them, and then, with every mass set to 25 u, melted the middle of the stack at 5000 K, held it at 3200 K for 4.5 ps, cooled it to 1400 K in 9 ps and then to 100 K, and relaxed it. r²SCAN at 500 eV (PAW, Γ point, dipole correction) then relaxed it for up to 12 steps, towards 0.12 eV/Å. Atoms tagged 0 stayed where the potentials put them, and those tagged 2 moved as one body. The undoped stacks' and crystalline oxides' values were calculated beforehand in the DFT code, with the same PAW files. A threshold shift is the vacuum step of a blank, which is the same stack with a layer of HfO₂, less this stack's.", "check_against_measurements": "This method missed its check: for six elements, differences between mean shifts were 0.32 V off, where 0.25 was allowed and predicting no change gives 0.44. That supports a large change's direction, and not its size. The other quantities are unchecked. No measured shift was compared for Lu. No measured shift was compared for Nb.", "limits": "There is no silicon channel, gate metal or fixed charge, and the layer was put at the interface by hand. The potentials have no explicit long-range electrostatics. PET-MAD's energies favour large dipoles more than r²SCAN's do, so it probably exaggerates differences between layers. The slab's free faces can set its gap. The melt's height is fixed by an assumed volume for each oxide, which the added thickness mostly repeats.", "note": "This is one small glass. Its step scatters from glass to glass by 0.6 to 1.2 V, depending on the layer, so only the mean of many is a prediction. A state's shares are as the DFT code divides it among the atoms, and another division would give other shares.", "zero_of_the_shifts": "The blank only adds HfO₂ to HfO₂, which should shift nothing, yet its vacuum step lies 0.26 ± 0.05 V from that of the stack with no layer, for an unknown cause. So the zero of these shifts is unsure by about that much, and those from the blank were mostly more negative than the measured ones. This layer's mean shift is negative from the blank and positive from the stack with no layer, so the calculation doesn't show which way it moves a threshold.", "threshold_shift_of_all_cells_V": {"mean": -0.088, "standard_error": 0.078, "cells": 126, "mean_from_the_stack_with_no_layer": 0.186}, "r2SCAN": {"vacuum_step_hafnia_less_silica_eV": -2.293, "slab_gap_eV": 2.927, "highest_filled_state_shares": {"O": 0.92, "Si": 0.02, "Hf": 0.0, "Lu": 0.05, "Nb": 0.0}, "lowest_empty_state_shares": {"O": 0.32, "Si": 0.0, "Hf": 0.03, "Lu": 0.03, "Nb": 0.62}, "threshold_shift_V": 0.349, "largest_force_left_eV_per_angstrom": 0.105, "dopants": {"Lu": {"effective_coordination_number": 4.97, "oxygen_bond_angstrom": 2.184, "share_of_its_oxygens_on_Si": 0.46, "share_of_its_oxygens_on_Hf": 0.57}, "Nb": {"effective_coordination_number": 5.22, "oxygen_bond_angstrom": 1.942, "share_of_its_oxygens_on_Si": 0.11, "share_of_its_oxygens_on_Hf": 0.67}}, "Si_O_Si_bridges": 40, "oxygens_on_one_Si": 16, "O_O_bonds": 0}, "structure_from_the_learned_potentials": {"cell_angstrom": [10.5, 10.5, 30.0], "elements": "O O O O O Si Si O Si Si Si Si O O O O O O Si O O O Si O Si Si O Si Si O O O O O O Si O O O O Si O O O O Si Si Si O O O Si Si Si O O O O O O O Si O O O Si O O Si Si O O Hf Hf O Hf Hf O Hf O O O O O Hf O O O O Hf O O Hf Hf Hf Hf Hf O Hf O O Hf Hf O O O O O O O O Hf O O Hf O Hf O O O O O Hf O O Hf O O O O O Hf O O O O Hf O Hf O O O Hf O O Lu Lu O O O O Lu O O O O Lu Lu Nb Nb O O Lu O O O", "tags": "1110001010101101001111000100110001011100111010110101001111011100011100002121211222111211111221211111222121112222222222212111111221222111211212221111111111111111111111", "positions_angstrom": [[7.128, 0.725, 9.813], [1.246, 6.629, 10.988], [8.966, 6.459, 10.906], [3.056, 2.138, 5.613], [9.836, 2.84, 7.905], [6.588, 8.017, 8.862], [6.935, 8.597, 13.76], [6.633, 6.939, 7.658], [2.648, 9.789, 10.339], [5.746, 5.693, 7.17], [0.033, 4.585, 14.171], [9.728, 3.36, 6.351], [9.056, 9.874, 10.857], [10.491, 0.523, 15.17], [7.892, 8.933, 8.708], [2.622, 0.86, 10.733], [4.562, 0.267, 6.78], [6.863, 2.815, 7.845], [7.393, 6.592, 11.417], [3.565, 1.649, 18.348], [1.391, 2.698, 16.186], [6.489, 7.363, 10.292], [1.737, 2.535, 6.446], [1.404, 1.349, 7.522], [3.181, 6.99, 7.026], [2.024, 6.044, 9.666], [0.522, 5.616, 8.855], [4.098, 9.515, 7.647], [10.457, 9.526, 11.563], [5.416, 9.05, 13.346], [2.936, 9.624, 8.798], [5.341, 8.984, 8.536], [10.031, 4.957, 6.476], [1.105, 9.284, 10.461], [1.696, 6.51, 6.624], [1.324, 1.592, 11.358], [3.688, 9.095, 11.353], [3.194, 6.937, 14.719], [3.284, 7.019, 8.66], [5.412, 4.876, 8.531], [4.388, 10.0, 12.555], [0.395, 1.871, 10.047], [7.527, 7.598, 12.65], [1.871, 3.975, 7.215], [1.785, 2.586, 12.488], [6.883, 3.196, 6.251], [10.32, 6.676, 11.778], [6.012, 4.113, 18.899], [3.531, 8.483, 6.524], [9.213, 2.212, 20.364], [0.426, 2.668, 5.49], [3.149, 5.285, 14.498], [5.512, 3.273, 8.646], [0.095, 1.511, 8.478], [0.659, 7.82, 16.15], [3.769, 4.824, 13.148], [3.015, 4.905, 10.141], [10.227, 5.526, 12.927], [6.562, 4.777, 6.121], [3.24, 0.043, 13.534], [0.374, 0.46, 12.318], [8.378, 10.265, 9.436], [9.449, 0.382, 8.38], [4.343, 6.039, 6.445], [8.344, 2.953, 5.643], [6.436, 1.507, 11.069], [5.58, 2.797, 10.234], [6.561, 5.271, 11.688], [0.892, 5.282, 7.316], [4.426, 1.811, 6.404], [4.299, 2.592, 7.827], [5.72, 2.302, 5.556], [7.414, 1.877, 24.079], [10.161, 0.63, 19.659], [2.161, 0.733, 24.499], [0.257, 8.022, 20.293], [3.913, 1.884, 24.079], [10.338, 8.187, 12.456], [3.125, 3.197, 17.041], [2.158, 5.987, 24.507], [0.41, 3.137, 22.5], [9.161, 8.427, 24.448], [9.771, 4.039, 18.152], [8.925, 7.278, 20.732], [3.375, 1.004, 20.263], [5.666, 0.733, 24.502], [9.837, 1.155, 17.732], [2.538, 6.592, 17.565], [2.286, 9.841, 20.908], [7.066, 2.116, 20.588], [7.68, 0.263, 19.519], [0.408, 5.662, 22.692], [3.909, 7.137, 24.077], [10.358, 9.692, 16.643], [9.162, 9.795, 22.97], [8.529, 5.853, 19.316], [7.543, 8.853, 20.353], [9.717, 4.831, 15.596], [0.342, 3.606, 20.011], [10.278, 6.644, 18.735], [9.159, 5.985, 24.51], [0.41, 1.88, 24.08], [5.662, 9.798, 22.974], [5.66, 9.256, 20.904], [5.661, 5.989, 24.506], [2.112, 7.213, 20.276], [6.222, 4.102, 20.532], [5.801, 10.466, 16.889], [7.413, 0.412, 22.682], [5.66, 3.175, 24.454], [9.162, 3.172, 24.462], [2.16, 9.801, 22.97], [2.158, 8.428, 24.443], [0.41, 8.388, 22.49], [7.412, 7.134, 24.079], [0.41, 0.415, 22.684], [9.16, 4.544, 22.987], [7.42, 3.135, 22.501], [5.657, 8.429, 24.449], [6.83, 7.721, 15.104], [3.912, 8.389, 22.49], [3.687, 1.54, 15.881], [9.876, 2.796, 16.322], [9.311, 4.7, 20.783], [8.428, 9.5, 16.882], [3.874, 8.378, 20.406], [2.033, 4.5, 20.819], [7.416, 8.384, 22.492], [3.91, 5.661, 22.694], [3.86, 9.892, 19.018], [3.914, 0.415, 22.686], [5.661, 4.549, 22.984], [2.163, 3.174, 24.454], [5.246, 1.423, 20.718], [9.438, 9.68, 20.902], [1.34, 1.751, 19.968], [0.409, 7.136, 24.076], [6.976, 5.176, 18.205], [3.024, 5.554, 19.4], [9.16, 0.728, 24.5], [7.358, 7.654, 18.819], [7.413, 5.661, 22.693], [2.158, 4.548, 22.983], [3.913, 3.137, 22.497], [0.327, 9.358, 18.73], [8.714, 1.24, 13.67], [6.547, 8.355, 16.947], [10.236, 2.984, 14.111], [8.165, 2.052, 15.669], [5.248, 0.677, 11.778], [3.793, 4.548, 15.781], [7.552, 0.969, 17.407], [1.789, 4.248, 18.305], [4.61, 6.715, 19.716], [1.528, 5.026, 14.705], [6.658, 2.615, 18.592], [0.54, 5.668, 17.058], [1.84, 1.394, 14.314], [2.65, 7.882, 16.225], [3.944, 0.102, 17.105], [4.427, 4.206, 18.52], [7.867, 9.905, 13.887], [4.658, 4.569, 11.361], [7.491, 2.022, 12.132], [2.212, 9.842, 16.451], [4.318, 8.538, 16.834]]}, "structure_after_r2SCAN": {"cell_angstrom": [10.5, 10.5, 30.0], "elements": "O O O O O Si Si O Si Si Si Si O O O O O O Si O O O Si O Si Si O Si Si O O O O O O Si O O O O Si O O O O Si Si Si O O O Si Si Si O O O O O O O Si O O O Si O O Si Si O O Hf Hf O Hf Hf O Hf O O O O O Hf O O O O Hf O O Hf Hf Hf Hf Hf O Hf O O Hf Hf O O O O O O O O Hf O O Hf O Hf O O O O O Hf O O Hf O O O O O Hf O O O O Hf O Hf O O O Hf O O Lu Lu O O O O Lu O O O O Lu Lu Nb Nb O O Lu O O O", "tags": "1110001010101101001111000100110001011100111010110101001111011100011100002121211222111211111221211111222121112222222222212111111221222111211212221111111111111111111111", "positions_angstrom": [[7.109, 0.743, 9.816], [1.308, 6.814, 10.892], [9.031, 6.706, 10.804], [3.056, 2.138, 5.613], [9.836, 2.84, 7.905], [6.588, 8.017, 8.862], [7.052, 8.813, 13.709], [6.633, 6.939, 7.658], [2.678, 9.898, 10.335], [5.746, 5.693, 7.17], [0.15, 4.908, 14.092], [9.728, 3.36, 6.351], [9.065, 9.949, 10.85], [10.565, 0.864, 15.113], [7.892, 8.933, 8.708], [2.674, 0.978, 10.698], [4.562, 0.267, 6.78], [6.863, 2.815, 7.845], [7.491, 6.711, 11.41], [3.7, 2.144, 18.248], [1.496, 3.075, 16.166], [6.451, 7.341, 10.293], [1.737, 2.535, 6.446], [1.404, 1.349, 7.522], [3.181, 6.99, 7.026], [2.046, 6.077, 9.631], [0.522, 5.616, 8.855], [4.098, 9.515, 7.647], [10.477, 9.684, 11.557], [5.502, 9.203, 13.345], [2.936, 9.624, 8.798], [5.341, 8.984, 8.536], [10.031, 4.957, 6.476], [1.118, 9.459, 10.45], [1.696, 6.51, 6.624], [1.369, 1.704, 11.326], [3.703, 9.235, 11.394], [3.243, 7.366, 14.595], [3.284, 7.019, 8.66], [5.412, 4.876, 8.531], [4.435, 10.137, 12.581], [0.414, 1.93, 10.028], [7.586, 7.776, 12.6], [1.871, 3.975, 7.215], [1.846, 2.711, 12.444], [6.883, 3.196, 6.251], [10.388, 6.879, 11.677], [6.141, 4.646, 18.798], [3.531, 8.483, 6.524], [9.353, 2.727, 20.319], [0.426, 2.668, 5.49], [3.26, 5.716, 14.368], [5.512, 3.273, 8.646], [0.095, 1.511, 8.478], [0.74, 8.283, 16.082], [3.918, 5.279, 13.022], [3.003, 4.931, 10.157], [10.258, 5.707, 12.789], [6.562, 4.777, 6.121], [3.318, 0.18, 13.608], [0.392, 0.616, 12.301], [8.365, 10.283, 9.43], [9.449, 0.382, 8.38], [4.343, 6.039, 6.445], [8.344, 2.953, 5.643], [6.474, 1.596, 11.061], [5.624, 2.877, 10.24], [6.801, 5.322, 11.737], [0.892, 5.282, 7.316], [4.426, 1.811, 6.404], [4.299, 2.592, 7.827], [5.72, 2.302, 5.556], [7.534, 2.419, 24.017], [10.304, 1.155, 19.605], [2.281, 1.276, 24.436], [0.374, 8.529, 20.235], [4.033, 2.426, 24.017], [10.423, 8.339, 12.446], [3.223, 3.672, 16.941], [2.278, 6.529, 24.444], [0.53, 3.679, 22.438], [9.281, 8.969, 24.386], [9.901, 4.517, 18.086], [9.034, 7.812, 20.69], [3.507, 1.523, 20.154], [5.785, 1.275, 24.44], [9.928, 1.611, 17.68], [2.653, 7.102, 17.441], [2.41, 10.383, 20.844], [7.197, 2.659, 20.513], [7.784, 0.8, 19.485], [0.528, 6.204, 22.63], [4.028, 7.679, 24.014], [10.423, 10.119, 16.629], [9.281, 10.337, 22.908], [8.622, 6.386, 19.288], [7.654, 9.398, 20.299], [9.865, 5.243, 15.513], [0.462, 4.139, 19.928], [10.387, 7.133, 18.69], [9.278, 6.527, 24.447], [0.53, 2.422, 24.017], [5.782, 10.34, 22.911], [5.771, 9.792, 20.844], [5.78, 6.531, 24.444], [2.234, 7.746, 20.186], [6.378, 4.658, 20.432], [5.903, 10.908, 16.79], [7.533, 0.954, 22.619], [5.78, 3.718, 24.391], [9.281, 3.714, 24.4], [2.28, 10.343, 22.908], [2.277, 8.97, 24.38], [0.53, 8.93, 22.427], [7.531, 7.676, 24.016], [0.53, 0.957, 22.622], [9.28, 5.086, 22.925], [7.54, 3.677, 22.438], [5.777, 8.972, 24.386], [7.025, 8.001, 15.103], [4.031, 8.931, 22.428], [3.823, 2.007, 15.782], [9.979, 3.23, 16.27], [9.433, 5.227, 20.73], [8.501, 9.933, 16.867], [3.993, 8.895, 20.336], [2.146, 5.055, 20.734], [7.535, 8.926, 22.43], [4.029, 6.204, 22.631], [3.984, 10.388, 18.937], [4.034, 0.957, 22.624], [5.78, 5.092, 22.922], [2.282, 3.717, 24.392], [5.365, 1.98, 20.65], [9.564, 10.212, 20.844], [1.477, 2.294, 19.878], [0.529, 7.678, 24.014], [7.095, 5.722, 18.108], [3.142, 6.084, 19.284], [9.279, 1.271, 24.438], [7.45, 8.18, 18.799], [7.532, 6.203, 22.63], [2.278, 5.09, 22.92], [4.032, 3.679, 22.435], [0.443, 9.855, 18.695], [8.811, 1.512, 13.646], [6.633, 8.765, 16.878], [10.35, 3.314, 14.104], [8.274, 2.435, 15.622], [5.28, 0.82, 11.814], [3.898, 5.003, 15.671], [7.628, 1.425, 17.355], [1.92, 4.772, 18.199], [4.725, 7.248, 19.623], [1.648, 5.395, 14.55], [6.796, 3.143, 18.51], [0.628, 6.163, 16.977], [1.962, 1.655, 14.324], [2.732, 8.368, 16.071], [4.047, 0.572, 17.012], [4.552, 4.719, 18.434], [7.966, 10.142, 13.788], [4.813, 4.838, 11.252], [7.561, 2.154, 12.067], [2.307, 10.338, 16.383], [4.398, 9.018, 16.692]]}, "run_times": ["melt and quench of 2 cells with the learned potential PET-MAD, 64 runs (166 atoms): 3,004 to 6,030 s each on 4 vCPUs (AMD EPYC).", "r²SCAN relaxation, 127 runs (166 atoms): 113 to 1,209 s each on 16 vCPUs (AMD EPYC, Intel Xeon).", "HSE06 single point, 4 runs (166 atoms): 428 to 587 s each on 16 vCPUs (AMD EPYC)."]}